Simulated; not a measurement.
{"formula": "Sb5O6(PO4)", "space_group": "P2_12_12_1", "property": "effective masses", "method": {"name": "r²SCAN without spin–orbit coupling or phonons, as the bare bands' conductivity masses, averaged over each edge's carriers at 300 K", "program": "The DFT code and BoltzTraP2 26.3.1", "known_error": "We have no test on bands as narrow as its holes', whose masses depend strongly on the functional, and whose real carriers often hop as small polarons, while in our tests the electrons' masses of 12 semiconductors were 8% off HSE06's."}, "notes": ["A carrier's mass is the harmonic mean over directions.", "The distance to the next band is the least at one k-point, among the states within 0.1 eV of the edge.", "Spin–orbit coupling on its heavy atoms can change the masses markedly.", "Coordinates of k are in the reciprocal axes of the conventional cell.", "The remaining notes are on the crystal's structure and ground state.", "The gap in r²SCAN is typically 20 to 30% too narrow, by our tests."], "caution": "Some of these results are doubtful; see the notes after them.", "structure": {"cell": {"a": 6.838, "b": 7.187, "c": 20.028}, "sites": [["Sb", "4a", 0.0903, 0.2305, 0.1456], ["Sb", "4a", 0.0915, 0.4957, 0.8047], ["Sb", "4a", 0.1092, 0.5339, 0.5004], ["Sb", "4a", 0.1244, 0.7232, 0.1886], ["Sb", "4a", 0.1493, 0.979, 0.8393], ["P", "4a", 0.0967, 0.0952, 0.5271], ["O", "4a", 0.0323, 0.9803, 0.3434], ["O", "4a", 0.0674, 0.6308, 0.2803], ["O", "4a", 0.0668, 0.1767, 0.5973], ["O", "4a", 0.0764, 0.4707, 0.9944], ["O", "4a", 0.1127, 0.2611, 0.4757], ["O", "4a", 0.1215, 0.6288, 0.4099], ["O", "4a", 0.1546, 0.09, 0.7463], ["O", "4a", 0.1502, 0.454, 0.7025], ["O", "4a", 0.2166, 0.0222, 0.0222], ["O", "4a", 0.2256, 0.737, 0.7999]], "relaxed_in": "r²SCAN", "starting_structure": "a measured one from the Crystallography Open Database"}, "values": {"electron_mass_mₑ": 2.6, "electron_masses_by_direction_mₑ": {"along b": 1.3, "along a": 3.0, "along c": 22}, "electron_density_of_states_mass_mₑ": 5.9, "effective_density_of_conduction_states_at_300_K_per_cm3": 3.6e+20, "conduction_bottom_at": "zone-boundary point k = (0, 0, 0.5)", "distance_to_the_next_conduction_band_eV": 0.0, "hole_mass_mₑ": 12, "hole_masses_by_direction_mₑ": {"along a": 9.1, "along b": 12, "along c": 17}, "hole_density_of_states_mass_mₑ": 14, "effective_density_of_valence_states_at_300_K_per_cm3": 1.3e+21, "valence_top_at": "zone-boundary point k = (0.5, 0, 0)", "distance_to_the_next_valence_band_eV": 0.0}, "ground_state": {"method": "r²SCAN", "program": "dft", "energy_above_hull_meV_per_atom": 6, "magnetic_order": "none"}, "notes_on_the_results": {"notes": ["The conduction band comes within 0.02 eV of its bottom at Γ too.", "Two bands meet at the conduction bottom, to within 5 meV.", "The valence band comes within 0.02 eV of its top at Γ too.", "Two bands meet at the valence top, to within 5 meV.", "HSE06 puts the conduction bottom near k = (0.33, 0, 0), so the electrons' masses may differ from these.", "HSE06 puts the valence top near k = (0.33, 0, 0), so the holes' masses may differ from these."]}, "run_times": {"this_property": ["r²SCAN single point with band energies, 7 runs (64 atoms, 12 k-points): from 18 s (bands at 2 k-points) to 9.0 min (bands at 320 k-points) on 16 vCPUs, summing to 27 min.", "BoltzTraP2, band interpolation and Boltzmann transport (64 atoms, 18 bands, 309 irreducible k-points): 10 s on 4 vCPUs (Intel Xeon).", "Together these used 7.3 vCPU-hours."]}}